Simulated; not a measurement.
{"formula": "BaAsSe3", "space_group": "P2_1/c", "property": "self-trapping of a carrier as a small polaron", "of": {"carrier": "hole"}, "method": {"name": "r²SCAN+rVV10 supercell at one k-point, searched from several distortions in PBEsol, with the carrier's self-interaction avoided by taking its energy from an orbital of the distorted, neutral cell and its forces from a run with a twentieth of it, and corrected for the cell's size", "program": "VASP 6.6.1, with our DFT code for the permittivities, and pydefect 0.10.1 for the correction", "known_error": "In 34 cases in oxides and halides, of which only three were free holes, it agreed with measurement on whether a carrier traps itself."}, "notes": ["A starting distortion around a single atom was calculated for Se, and for no other element.", "Only a few of the crystal's bonds and sites were distorted, so a trap elsewhere isn't ruled out.", "The remaining notes are on the crystal's structure and ground state.", "The gap in r²SCAN+rVV10 is typically 20 to 30% too narrow, by our tests."], "caution": "Some of these results are doubtful; see the notes after them.", "structure": {"cell": {"a": 7.187, "b": 8.158, "c": 12.392, "beta": 124.15}, "sites": [["Ba", "4e", 0.207, 0.1025, 0.2495], ["As", "4e", 0.1257, 0.614, 0.067], ["Se", "4e", 0.1269, 0.1938, 0.9536], ["Se", "4e", 0.2936, 0.7083, 0.965], ["Se", "4e", 0.3602, 0.5047, 0.2722]], "relaxed_in": "r²SCAN+rVV10", "starting_structure": "a calculated one from the Alexandria database"}, "values": {"trapping_energy_eV": 0.0}, "ground_state": {"method": "r²SCAN+rVV10", "program": "our DFT code", "energy_above_hull_meV_per_atom": 11, "magnetic_order": "none"}, "notes_on_the_results": {"notes": ["The supercell has 60 atoms, and its images lie 10.9 Å apart. In that cell, at one mean-value k-point, away from Γ, VASP relaxed six starting distortions with PBEsol, and then with r²SCAN+rVV10 the lowest that stayed localised and the likeliest that didn't. In r²SCAN+rVV10, at that k-point, the undistorted cell's highest filled orbital is 88% on Se and 9% on As, counting only what lies within spheres about the atoms.", "No self-trapped hole was found. Held on a pair of Se that were 3.88 Å apart, it costs 0.02 eV more than a free hole at the valence-band top, and is on the verge of spreading out. So the trapping energy is given as 0, though that cost is within this method's error. A large polaron, wider than the cell, isn't ruled out."]}, "run_times": {"this_property": ["Our DFT code, r²SCAN single point (20 atoms, 24 k-points): 21 s on 4 vCPUs (AMD EPYC).", "Our DFT code, r²SCAN single point (20 atoms, 72 k-points): 15 s on 16 vCPUs (AMD EPYC).", "Our DFT code, r²SCAN single point with band energies, 3 runs (20 atoms, 24 k-points): from 18 s (bands at 54 k-points) to 21 s (bands at 36 k-points) on 16 vCPUs (AMD EPYC), summing to 59 s.", "Our DFT code, r²SCAN DFPT Γ-point phonons, permittivity and Born charges with their ground state (20 atoms, 24 k-points, further k-points of its own for the field's response): 2.4 min on 16 vCPUs (AMD EPYC).", "pydefect, finite-size charge corrections, 4 runs: 2 to 3 s each on 4 vCPUs (AMD EPYC), summing to 11 s."]}}